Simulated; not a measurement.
{"fragment": "Al(CH3)3", "formula": "AlC3H9", "covered_by": "Me-amd*, 4 in the cell, or 2.5 a nm²", "abbreviations": {"Me-amd": "N,N'-dimethylacetamidinate, C4H9N2"}, "face": "Rh(111)", "about": "Part of a network of reactions for the thermal atomic layer deposition of Rh on itself. The slab was cut from the crystal at rev-vdW-DF2's lattice (a = 3.811 Å), and is 6.6 Å thick, with its lowest 50% of atoms held. In rev-vdW-DF2's tests of this slab with Cl, CO and an adatom, a finer k-mesh than the energies' moved an energy of adsorption by up to 0.01 eV (0.6%), a wider cell (where the site was the same) by 0.04 eV (2.1%), and more held layers by 0.06 eV (3.0%), where the percentages are of those energies' mean size. The clean slab has no moment in rev-vdW-DF2, but r²SCAN+rVV10 has a magnetic state that is 3 meV an atom lower, which isn't used.", "method": "Plane-wave PAW DFT in our DFT code. rev-vdW-DF2 made the structures and vibrations, from starts that learned potentials proposed, and r²SCAN+rVV10, optB88-vdW and RPBE are single points on those structures. optB88-vdW is close kin to rev-vdW-DF2, so their agreement shows little. RPBE has no dispersion, so it binds large fragments too weakly, to the slab and to each other. A star marks what is adsorbed. Energies are electronic, with no zero-point energy unless they say so. PET-MAD ran with D3 dispersion. The slab is Rh100, with its lowest 50 atoms held, in a cell of 1.57 nm² by 27.5 Å, with a dipole correction. Its k-mesh is 2×2 shifted for structures and 3×3 for energies, which are extrapolated from a Gaussian smearing of 0.2 eV. Each energy had a search for lower electronic states. rev-vdW-DF2's also tested for a magnet, and the other methods have spin only where it found one. In a bond or a structure the slab's atoms are marked (s) and the layer's (l), and z is from the slab's highest atom under the layer alone. Atoms count as bonded within 1.22 times the sum of their covalent radii plus 0.1 Å, and hollows of different stacking aren't told apart. Wavenumbers are with the slab held still, so by the reduced mass the stretch of a bond to one of its atoms is too low, by up to about half where that atom is much the lighter. The layer is held still too, so the stretch of a heavy atom's bond to one of its light atoms can be several times too low. The layer's copies are spectators, and whatever the equation names is added to them. Every structure has that same count, which stay whole on the slab but are arranged anew, and its energy is taken against the layer alone, as its own search arranged it, which needn't be the lowest way. What is added can squeeze the spectators into the rest of a small cell, which can cost more than on a wide face at this coverage. Only a metal atom that is added, bare or in a complex, may bond to spectators, and not if one of its ligands is their like. Any other bond to one counts as another species, and so as another step. Whether such a layer would form, or last at a process's temperature, isn't tested here.", "the_layer_alone_in_rev-vdW-DF2": {"copies_by_their_bonds": {"N to 1 Rh (×2)": 4}}, "known_errors": ["Against 9 binding energies of H, O and small molecules on Ru, Rh and Ir, derived from measurements, the mean absolute error was 0.33 eV (29% of the mean size) in rev-vdW-DF2, 0.49 (43%) in r²SCAN+rVV10, 0.33 (29%) in optB88-vdW and 0.29 (25%) in RPBE. In rev-vdW-DF2, all of them were too strong. RPBE's error is mostly that of NH₃ and two alkanes, which it binds too weakly or not at all. In rev-vdW-DF2, 7 differences between them of over 0.2 eV (0.61 on average) were 25% off, and 100% had the right sign. So rev-vdW-DF2 missed our pass mark (0.2 eV and 25%, with differences under 50% off and 85% right in sign). Trends between faces are barely tested. No measured case had a halogen, a precursor or a large ligand, or was on Mo or a compound.", "In all 26 whole reactions that were checked against tabulated enthalpies (of metal halides, carbonyls and RuO₄), all four methods put the way from the gaseous precursor to the film too far uphill, by a mean 1.6 to 1.9 eV a molecule (47% to 57% of the mean size). Their spread doesn't show this error, and how it's shared among the steps is unknown.", "That check is of clean faces. Among spectators only two values were checked, water's binding among O on Ru and CO's barrier to burning among O on Rh (with 0.44 of a layer, against the measured 0.5), and the mean absolute error was 0.18 eV (20% of the mean size) in rev-vdW-DF2, 0.33 (37%) in r²SCAN+rVV10, 0.18 (21%) in optB88-vdW and 0.27 (30%) in RPBE. These are too few for a pass.", "A lower arrangement may exist. A fragment that is no step's reactant has seldom had such a start.", "Of 161 random states and tops on covered faces, a search twice as long from another seed found one lower by over 0.1 eV for 29 (18%), by 1.12 eV at most, and only a higher one for 25. It found one for 1 of the 2 that had none.", "In 14 random cases with no spin in the narrower cells, VASP's r²SCAN+rVV10 gave the saddles' heights over their two ends within 0.008 eV of this program's on average (1.0% of their mean size), and 0.04 eV at worst."], "search": "The learned potential PET-MAD relaxed 56 starts, and then 32 changes to the lowest. The starts brought the free molecule down onto the layer or into a hole in it, or took its poses from the clean face, so a lower form may lie behind a barrier. Some were set aside, as it broke up (2 starts). Another learned potential relaxed the lowest again. DFT relaxed 5 of the proposed structures.", "reaction": "Al(CH3)3(g) → Al(CH3)3*", "its_energy_eV": {"covered": {"rev-vdW-DF2": -1.55, "r²SCAN+rVV10": -2.04, "optB88-vdW": -1.56, "RPBE": 0.87, "range": "2.91 eV, 193% of their mean size (0.49 eV without RPBE)", "signs": "differ, but only by RPBE's"}, "clean": {"rev-vdW-DF2": -2.23, "r²SCAN+rVV10": -2.65, "optB88-vdW": -2.16, "RPBE": -0.86}}, "rise_from_the_clean_face_eV": {"rev-vdW-DF2": 0.68, "r²SCAN+rVV10": 0.6, "optB88-vdW": 0.6, "RPBE": 1.73, "range": "1.13 eV, 125% of their mean size (0.08 eV without RPBE)", "signs": "agree"}, "entrance": "PET-MAD pressed the molecule through the layer onto the slab and lifted it off in several ways, and DFT relaxed only the highest point of the lowest one or two, with the height of its centre held and springs that keep its bonds from stretching far, which can raise it. A point whose layer then moved by over 0.8 Å is passed over, so the easiest way in may be lower. It lay 6.6 Å from the slab, and at -0.14 eV against the free molecule in rev-vdW-DF2. So no clear barrier over the gas was seen, but the potential may hide one further in. The layer moved by up to 0.5 Å in that relaxation, so a point further in may lie higher.", "in_rev-vdW-DF2": {"bonded": "Al to 3 Rh; C to 1 Rh (×2)", "bonded_on_the_clean_face": "Al to 3 Rh; C to 1 Rh (×2)", "bonds_to_the_slab_Å": {"Al1–Rh(s)": [2.42, 2.48, 2.52], "C2–Rh(s)": [2.17], "C6–Rh(s)": [2.18]}, "own_bonds_Å": {"Al1–C2": 2.31, "Al1–C6": 2.29, "Al1–C10": 1.98}, "bader_charge_e": 0.64, "bader_charges_e": {"Al1": 2.15, "C2": -0.39, "C6": -0.38, "C10": -0.67}, "work_function_eV": {"the_layer_alone": 3.09, "with_it": 3.18}, "wavenumbers_cm-1": "81 124 137 158 166 187 194 215 233 269 286 320 398 405 592 599 614 657 661 701 715 1159 1164 1187 1369 1378 1393 1399 1404 1413 2875 2894 2907 2920 2938 2991 3005 3010 3013", "to_the_nearest_spectators_Å": ["H8–H(l) 2.12", "H7–H(l) 2.18", "H5–H(l) 2.19"], "structure_Å": "Al1 0.00 0.00 1.86; C2 -2.05 -1.02 2.18; H3 -2.82 -1.80 2.04; H4 -1.33 -1.49 2.88; H5 -2.53 -0.17 2.68; C6 -0.68 2.17 2.18; H7 -1.33 3.04 2.02; H8 0.19 2.49 2.77; H9 -1.31 1.52 2.83; C10 0.70 -0.25 3.70; H11 0.87 -1.32 3.91; H12 1.66 0.28 3.85; H13 -0.01 0.13 4.45; Rh(s) -1.63 -0.71 0.07; Rh(s) -0.26 1.71 0.09; Rh(s) 1.16 -0.70 -0.14; H(l) 2.17 2.86 2.13; H(l) -1.83 5.16 2.14; H(l) -4.34 0.82 3.43"}, "notes": ["Some of the clean face's values are from a cell of another width."], "doubts": ["Some of these results are doubtful; see the notes after them."], "notes_on_the_results": {"doubts": ["In rev-vdW-DF2 1 of 5 starts of Al(CH3)3* didn't stay as they were. The lowest of those became Al(CH3)2* + CH3*, 0.04 eV below the given state, which may be short-lived."]}, "run_times": ["a search for a fragment's layers with the learned potential PET-MAD (220 atoms): 6,507 s on 16 vCPUs (AMD EPYC).", "anneals by molecular dynamics, and relaxations with a learned potential, and not DFT (160 atoms): 91 s on one shared H100.", "relaxations with a learned potential, and not DFT, 2 runs (160 to 173 atoms): 2 to 3 s each on one shared H100.", "rev-vdW-DF2 relaxation of a slab in our DFT code, 9 runs (160 to 173 atoms): 304 to 1,382 s each on 16 vCPUs (AMD EPYC, Intel Xeon).", "rev-vdW-DF2 single point on a slab in our DFT code, with a search for lower electronic states, 4 runs (160 atoms): 78 to 1,406 s each on 16 vCPUs (AMD EPYC, Intel Xeon).", "a search for a fragment's poses with the learned potential PET-MAD (113 atoms): 1,827 s on 16 vCPUs (AMD EPYC).", "a search for a fragment's poses among spectators with the learned potential PET-MAD (173 atoms): 2,491 s on 16 vCPUs (AMD EPYC).", "r²SCAN+rVV10 single point on a slab in our DFT code, with a search for lower electronic states, 4 runs (160 to 173 atoms): 465 to 794 s each on 16 vCPUs (AMD EPYC, Intel Xeon).", "optB88-vdW single point on a slab in our DFT code, with a search for lower electronic states, 4 runs (160 to 173 atoms): 143 to 361 s each on 16 vCPUs (AMD EPYC, Intel Xeon).", "RPBE single point on a slab in our DFT code, with a search for lower electronic states, 4 runs (160 to 173 atoms): 109 to 233 s each on 16 vCPUs (AMD EPYC, Intel Xeon).", "a run of our DFT code that needed more memory, 3 runs (160 to 173 atoms): 285 to 574 s each on 16 vCPUs (AMD EPYC, Intel Xeon).", "rev-vdW-DF2 single point on a slab in our DFT code, with a search for lower electronic states, 3 runs (160 to 173 atoms): 509 to 514 s each on 32 vCPUs (AMD EPYC).", "rev-vdW-DF2 force constants of an adsorbate by finite differences in our DFT code, 3 runs (173 atoms): 1,300 to 2,398 s each on 16 vCPUs (Intel Xeon).", "rev-vdW-DF2 relaxation with a molecule's height held in our DFT code, with the learned potential PET-MAD choosing the steps, 2 runs (173 atoms): 293 to 587 s each on 16 vCPUs (AMD EPYC, Intel Xeon)."]}